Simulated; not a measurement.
{"formula": "SrAl2GeO6", "space_group": "C2/c", "property": "point defect", "of": {"defect": "Li on Sr's site"}, "method": {"name": "DD-RSH-CAM supercell at one k-point, with the atoms held where r²SCAN left them after a search in PBEsol, and corrected for its size", "program": "VASP 6.6.1, with our DFT code for the band gap and the permittivities, and pydefect 0.10.1 for the correction", "known_error": "Four deep acceptors' levels were 0.4 to 1.2 eV deeper than measured."}, "notes": ["Charges from +1 to −1 were calculated, in a supercell of 80 atoms whose images lie 10.2 Å apart. There, at one mean-value k-point, away from Γ, VASP relaxed ten defect structures with PBEsol, and then, with r²SCAN, the best at each charge that the defect held. A relaxation stops, often at its first step in the second functional, once it is predicted to gain under 4 meV more in the first or 8 meV in the second, and that gain is counted. One that runs out of steps may have up to 50 meV left. The size correction (after Kumagai and Oba) uses a static permittivity of 6.3 to 8.3 by axis.", "This Li has no valence electron left to give once the defect's charge is −1, so at +1 the further holes are on the host's atoms. Only the nearest neighbours are listed, so longer bonds may be left out.", "The remaining notes are on the crystal's structure and ground state.", "The gap in r²SCAN is typically 20 to 30% too narrow, by our tests."], "caution": "Some of these results are doubtful; see the notes after them.", "structure": {"cell": {"a": 9.625, "b": 10.931, "c": 5.618, "beta": 110.07}, "sites": [["Sr", "4e", 0, 0.1542, 0.25], ["Al", "8f", 0.2362, 0.08, 0.8419], ["Ge", "4e", 0, 0.6947, 0.25], ["O", "8f", 0.0779, 0.3739, 0.0439], ["O", "8f", 0.1354, 0.2117, 0.698], ["O", "8f", 0.179, 0.0229, 0.0849]], "relaxed_in": "r²SCAN", "starting_structure": "a calculated one from the Alexandria database"}, "values": {"host_band_gap_eV": 8.13, "stable_charges": [1, 0, -1], "further_charges_may_be_stable": true, "transition_levels": [{"charges": "+1/0", "above_valence_band_eV": 0.93, "below_conduction_band_eV": 7.19}, {"charges": "0/-1", "above_valence_band_eV": 2.65, "below_conduction_band_eV": 5.48}]}, "ground_state": {"method": "r²SCAN", "program": "our DFT code", "energy_above_hull_meV_per_atom": 60, "magnetic_order": "none"}, "notes_on_the_results": {"notes": ["VASP then ran DD-RSH-CAM on three of the defect's structures and on the perfect cell, with the atoms held. Those are the states that were stable in r²SCAN or might become so, and the hybrid hasn't tested any other charge. The valence-band top is the perfect cell's highest level, moved by r²SCAN's step from its k-point to the true top, and the gap of 8.1 eV is DD-RSH-CAM's by our DFT code. DD-RSH-CAM's share of exact exchange falls from 100% at short range to 37% at long range, which is the inverse of the crystal's electronic permittivity, and is half way between at 0.4 Å.", "As the Fermi level rises through the gap, the defect's charge goes from +1 to 0, then −1. (+1/0) lies 0.93 eV above the valence-band top and 7.19 eV below the conduction-band bottom. (0/−1) lies 2.65 eV above the valence-band top and 5.48 eV below the conduction-band bottom.", "Counting from the valence-band top, the study from r²SCAN's energies, in HSE06's gap of 5.6 eV, has (0/−1) at 1.49 eV. That puts (0/−1) 4.12 eV below HSE06's conduction-band bottom. That study's energy at a charge of 0 isn't plain r²SCAN's, whose self-interaction tends to spread a carrier. The trapped hole's energy is taken from its orbital, as calculated in the same structure without that carrier.", "At a charge of −1, it has 6 O at 2.11 to 3.00 Å, where Sr had 8 O at 2.49 to 2.88 Å (of which 2 O are now 3.22 to 3.30 Å away). At a charge of 0, with one unpaired electron and 82% of the atoms' spin on one O, it has 5 O at 2.12 to 3.03 Å, where Sr had 8 O at 2.49 to 2.88 Å (of which 3 O are now 3.32 to 3.37 Å away), and lies 0.6 Å off the site. At a charge of +1, it has 5 O at 1.91 to 2.74 Å, where Sr had 8 O at 2.49 to 2.88 Å (of which 3 O are now 3.01 to 3.67 Å away), and lies 0.9 Å off the site, and one O atom has moved 1.5 Å towards the defect's site, and two O have formed a bond of 1.54 Å.", "At a charge of +1, DD-RSH-CAM leaves a force of 1.8 eV/Å, net of any in the perfect cell, on an atom, so that state might gain up to some tenths of an eV by relaxing. With self-interaction taken out, the study in r²SCAN traps a hole 1.49 eV from the valence-band top, at a charge of 0. Methods can differ by half an eV or more on such a carrier, even on one structure.", "No starting structure put a second hole into the first one's distortion, so a state with two may lie lower than any here, which would deepen its level or add one.", "In the study in r²SCAN, the last hole at a charge of +1 is bound hardly more deeply, if at all, than one that traps itself in the perfect crystal, which gains 0.72 eV with its self-interaction avoided. So it may belong or pass to the host, and that charge may not be stable. In our tests on nine oxides of Zn, Cd or main-group metals, DD-RSH-CAM's gap was always wider than the measured one, by 0.7 eV on average. So this gap may be too wide, and levels may lie nearer one edge or both than is given."]}, "run_times": {"this_property": ["Our DFT code, r²SCAN DFPT permittivity and Born charges with their ground state (20 atoms, 36 k-points, further k-points of its own for the field's response): 18 s on 16 vCPUs (AMD EPYC).", "Our DFT code, RPA@r²SCAN dielectric matrix at one q-point with its ground state (20 atoms, 2 k-points, 1,158 empty bands, 150 eV screening cutoff): 34 s on 16 vCPUs (Intel Xeon).", "Our DFT code, DD-RSH-CAM single point (20 atoms, 24 k-points): 64 s on 16 vCPUs (Intel Xeon).", "Our DFT code, r²SCAN single point (20 atoms, 36 k-points): 25 s on 4 vCPUs (Intel Xeon).", "Our DFT code, HSE06 single point (20 atoms, 24 k-points): 62 s on 16 vCPUs (Intel Xeon).", "Our DFT code, r²SCAN single point with band energies (20 atoms, 75 k-points, bands at 4 k-points): 32 s on 4 vCPUs (Intel Xeon).", "Our DFT code, r²SCAN DFPT Γ-point phonons, permittivity and Born charges with their ground state (20 atoms, 36 k-points, further k-points of its own for the field's response): 82 s on 16 vCPUs (Intel Xeon).", "pydefect, finite-size charge corrections, 18 runs: 2 to 3 s each on 4 vCPUs (AMD EPYC), summing to 42 s.", "Its runs, timed or not, include those on the perfect crystal, and the semilocal search for the defect's structures."]}}